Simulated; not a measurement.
{"formula": "Sc4SbPTe2", "space_group": "P2/m", "property": "electric field gradients and quadrupole couplings", "method": {"name": "r²SCAN", "program": "dft", "known_error": "In our tests on 74 crystals, 83 quadrupole couplings of various elements lay typically 10% from the measured ones, and within 25% four times in five, though small ones can be far off."}, "notes": ["The gradients are for atoms at rest. Vzz is the tensor's principal value of largest size. A coupling is the size of eQVzz/h, for the isotope's tabulated quadrupole moment Q (Stone, IAEA, INDC(NDS)-0833, 2021). A site's number counts its element's sites in the structure's order.", "Spin–orbit coupling is left out, which can move the gradients at and beside Sb and Te. In our tests it moved some heavy elements' by next to nothing, and Bi's in Bi₂Se₃ by over half."], "caution": "Some of these results are doubtful; see the notes after them.", "values": {"sites": {"Sc1": {"Vzz_1e21_V_per_m2": -0.2, "asymmetry": 0.09, "isotope": "45Sc", "quadrupole_coupling_size_MHz": 1.06, "highest_NQR_line_MHz": 0.227}, "Sc2": {"Vzz_1e21_V_per_m2": 0.35, "asymmetry": 0.46, "isotope": "45Sc", "quadrupole_coupling_size_MHz": 1.86, "highest_NQR_line_MHz": 0.391}, "Sb": {"Vzz_1e21_V_per_m2": -0.34, "asymmetry": 0.52, "Vzz_axis": "towards a neighbouring Sc", "isotope": "121Sb", "quadrupole_coupling_size_MHz": 4.46, "highest_NQR_line_MHz": 1.28}, "P": {"Vzz_1e21_V_per_m2": -0.44, "asymmetry": 0.32}, "Te1": {"Vzz_1e21_V_per_m2": -3.93, "asymmetry": 0.48}, "Te2": {"Vzz_1e21_V_per_m2": -4.03, "asymmetry": 0.96}}}, "structure": {"cell": {"a": 7.042, "b": 4.026, "c": 7.101, "beta": 109.08}, "sites": [["Sc", "2m", 0.2809, 0, 0.7867], ["Sc", "2n", 0.2636, 0.5, 0.2231], ["Sb", "1a", 0, 0, 0], ["P", "1e", 0.5, 0.5, 0], ["Te", "1f", 0, 0.5, 0.5], ["Te", "1g", 0.5, 0, 0.5]], "relaxed_in": "r²SCAN", "starting_structure": "a calculated one from the Alexandria database"}, "ground_state": {"method": "r²SCAN", "program": "dft", "energy_above_hull_meV_per_atom": 57, "magnetic_order": "none"}, "notes_on_the_results": {"notes": ["At Sb, a coarser mesh of k-points changes the gradient by 9%.", "By Löwdin's projections, Sb's p orbital along the axis of Vzz holds 1.37 electrons, and the two across it 1.37 each on average. These counts move charge from anions to cations, so they compare only between sites with like neighbours, and to about 0.03 electron. In our tests an imbalance of under 0.2 electron followed the gradient poorly.", "At Sc1, Sc2, P, Te1 and Te2, a coarser mesh of k-points may change the gradient by up to a quarter, or by 0.04 × 10²¹ V/m² where it is small.", "Where the asymmetry is near 1, Vzz's sign and axis say little."]}, "run_times": {"this_property": ["r²SCAN single point with electric field gradients, 2 runs (8 atoms): 16 s (960 k-points) and 38 s (2,000 k-points) on 16 vCPUs (AMD EPYC).", "r²SCAN single point (8 atoms, 432 k-points): 14 s on 16 vCPUs (AMD EPYC).", "Together these used 18 vCPU-minutes."]}}